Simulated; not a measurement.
{"formula": "Sr2Mg(BO3)2", "space_group": "R-3m", "property": "spin–orbit splittings at the band edges", "method": {"name": "r²SCAN with spin–orbit coupling", "program": "dft", "known_error": "In our tests on 11 semiconductors with no atom heavier than tellurium, r²SCAN's split-off energies were typically 5% under the measured ones (in Carrier and Wei, arXiv:cond-mat/0403409), while its gaps are usually too narrow, and its spin splittings have had only one test against measurement (Sakano et al., arXiv:1205.3005)."}, "notes": ["The bands, and so the gap, were made self-consistent with spin–orbit coupling, with no atom moved.", "The crystal has an inversion, which with time reversal keeps every level twofold, so no band's spins are split.", "The remaining notes are on the crystal's structure and ground state.", "The gap in r²SCAN is typically 20 to 30% too narrow, by our tests."], "caution": "The crystal's structure or ground state is in some doubt; see the notes after the results.", "structure": {"cell": {"a": 5.189, "c": 15.957}, "sites": [["Sr", "6c", 0, 0, 0.2207], ["Mg", "3a", 0, 0, 0], ["B", "6c", 0, 0, 0.4145], ["O", "18h", 0.1534, 0.8466, 0.5858]], "relaxed_in": "r²SCAN", "starting_structure": "a calculated one from the Open Quantum Materials Database"}, "values": {"r²SCAN_gap_without_the_coupling_eV": 5.19, "r²SCAN_gap_with_the_coupling_eV": 5.19, "valence_top_at": "Γ", "conduction_bottom_at": "Γ", "valence_spin_splitting_meV": 0, "valence_spin_splitting_coefficient_α_eV_Å": 0, "conduction_spin_splitting_meV": 0, "conduction_spin_splitting_coefficient_α_eV_Å": 0}, "measured": ["Measured on Sr2Mg(BO3)2 (C2/m): optical gap 7.21 eV (single crystal, UV cut-off edge in transmission)."], "ground_state": {"method": "r²SCAN", "program": "dft", "energy_above_hull_meV_per_atom": 14, "magnetic_order": "none"}, "notes_on_the_results": {"notes": ["Without the coupling, neither edge is a threefold level that lies clear of the other bands, so no split-off energy is given.", "The remaining notes are on the crystal's structure and ground state.", "The crystal lies 14 meV per atom above another structure of this formula, a measured one (COD 2215221) in space group C2/m."]}, "run_times": {"this_property": ["r²SCAN+SOC single point with band energies (11 atoms, 108 k-points, with a search for the band edges over many further k-points): 7 s on 16 vCPUs (AMD EPYC)."]}}